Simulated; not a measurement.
{"formula": "CuIBr3", "space_group": "P-1", "property": "Bader charges", "method": {"name": "r²SCAN+rVV10, with Bader's analysis of the density", "program": "our DFT code", "known_error": "In our tests on over 100 crystals, our DFT code's and VASP's mean charges of an element differed by 0.01 e in the median, and by about 0.3 e at most, in perchlorates, where our DFT code's match a calculation with all the electrons."}, "notes": ["Sites are numbered by element in the order of the structure's list, and are given only where an element's atoms differ by 0.05 e or more.", "A Bader charge is not an oxidation state: in a salt it's usually smaller, and in an alloy it also counts how the atoms share the space.", "Our own script averages the atoms' charges, and gives any maximum of the density on a bond between two like atoms of a non-metal or metalloid to those atoms.", "The values leave out spin–orbit coupling.", "The remaining notes are on the crystal's structure and ground state.", "Without a U, the gap in r²SCAN+rVV10 of a compound with moments on an open d shell can be several times too narrow.", "r²SCAN+rVV10 can choose the wrong magnetic order, or give one to a crystal that really has none."], "values": {"mean_charges_e": {"Cu": 0.8, "I": 0.25, "Br": -0.35}, "charges_of_unlike_sites_e": {"Br1": -0.41, "Br2": -0.23, "Br3": -0.4}, "mean_basin_volumes_Å3": {"Cu": 14.3, "I": 42.5, "Br": 34.8}}, "structure": {"cell": {"a": 6.863, "b": 6.754, "c": 7.25, "alpha": 88.33, "beta": 100.15, "gamma": 103.16}, "sites": [["Cu", "2i", 0.2477, 0.497, 0.4903], ["I", "2i", 0.3216, 0.0761, 1.0245], ["Br", "2i", 0.059, 0.7535, 0.4911], ["Br", "2i", 0.1888, 0.403, 0.0358], ["Br", "2i", 0.4523, 0.2531, 0.5457]], "relaxed_in": "r²SCAN+rVV10", "starting_structure": "a calculated one from the Alexandria database"}, "ground_state": {"method": "r²SCAN+rVV10", "program": "our DFT code", "energy_above_hull_meV_per_atom": 70, "magnetic_order": "antiferromagnetic"}, "run_times": {"this_property": ["Our DFT code, r²SCAN+rVV10 single point with Bader charges (20 atoms, 72 k-points, spin-polarised): 2.8 min on 16 vCPUs (Intel Xeon)."]}}